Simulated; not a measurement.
{"material": "amorphous Si₀.₉Be₀.₁O₁.₁₆N₀.₅ on GaN", "family": "amorphous insulators on GaN and silicon carbide", "design": {"channel": "GaN", "host": "Si", "guest": "Be", "share": 0.1, "nitrogen": 0.3}, "what": "one cell of amorphous Si₀.₉Be₀.₁O₁.₁₆N₀.₅", "formula": "Be5N24O55Si43", "method": "Quenched from the melt with the learned potential PET-MAD, which also gave the vibrations, and relaxed with its cell in r²SCAN (our DFT code). The gap with vibrations is from one snapshot, so its difference from the gap at rest is noisy. A gap is at Γ. It passes over one filled level for every 20 anions, and up to as many empty ones that are spread over fewer than ten atoms. The optical permittivity is from r²SCAN in VASP.", "check_against_measurements": {"summary": "Barriers for holes were compared with 18 photoemission values from three groups, mostly of simple oxides on GaN. A change of insulator within one group's values was 0.63 eV off, against 1.03 eV for predicting no change, but among the metal oxides alone it was hardly better than predicting no change. Barriers for electrons failed the same check (1.6 eV off, no better than no change), and oxynitrides, the interface's own dipole and the other properties are unchecked.", "properties": {"barrier for holes": {"bar": "missed, with an error in a change of 0.63 eV, where 0.5 was allowed and predicting no change gives 1.03", "least_change_taken_as_resolved": "0.65 eV"}}, "failed": {"barrier for electrons": "an error in a change of 1.63 eV, against a bar of 0.50 and 1.60 for predicting no change"}}, "known_limit": "Against 12 measured cases on GaN and SiC, ten of this method's conduction edges were within about 0.8 eV, as often high as low. MgO's was about 3 eV too low, and that of an oxide of Al and Ti 1.5 eV too high. So a change in the barrier for electrons between insulators was no better than predicting none.", "caveats": ["By our own rule, a cell is partly crystallised if its cations' strongest Bragg peak is over half a perfect crystal's. Glassy ones have 0.15 to 0.4 of it, and some lie between.", "The hybrid's gaps of these glasses can miss those of real films by about 2 eV either way. Silica's is 9.9 eV against a measured 8.9 (Afanas'ev and Stesmans, 2000), and MgO's barriers on GaN are 2.3 eV for holes and 0.1 for electrons, against a measured 1.2 and 2.8 (Supardan and colleagues, 2019)."], "quench_ps": 13.8, "partly_crystallised": false, "density_g_cm3": 2.359, "optical_permittivity_zz": 2.598, "gap_ev": {"r2scan": 3.271, "hse06": 4.2, "dielectric_dependent_pbe0": 6.174, "dielectric_dependent_pbe0_with_vibrations": 5.822}, "cations": {"Be": {"anions_around": 3.2, "median_bond_angstrom": 1.639}, "Si": {"anions_around": 3.953, "median_bond_angstrom": 1.654}}, "largest_force_left_ev_angstrom": 0.023, "structure_from_learned_potential": {"lattice_angstrom": [[12.105, 0.0, 0.0], [0.0, 12.105, 0.0], [0.0, 0.0, 12.105]], "sites_fractional": [["O", 0.1799, 0.8795, 0.0281], ["O", 0.8497, 0.3085, 0.5084], ["N", 0.1382, 0.1089, 0.0344], ["O", 0.1656, 0.9323, 0.4435], ["N", 0.5233, 0.8051, 0.6959], ["O", 0.2639, 0.5014, 0.1193], ["O", 0.8589, 0.2359, 0.7399], ["Si", 0.4539, 0.8013, 0.5641], ["N", 0.4057, 0.8537, 0.2644], ["O", 0.9312, 0.9714, 0.5757], ["O", 0.1561, 0.6331, 0.5481], ["N", 0.0097, 0.2812, 0.3468], ["N", 0.9442, 0.2186, 0.9459], ["N", 0.2105, 0.99, 0.8416], ["Si", 0.8897, 0.8338, 0.8045], ["O", 0.7135, 0.7721, 0.6225], ["Si", 0.2135, 0.9966, 0.98], ["Si", 0.9025, 0.8832, 0.0486], ["Si", 0.5536, 0.7364, 0.0191], ["Si", 0.7143, 0.7936, 0.1826], ["O", 0.7684, 0.3502, 0.8982], ["Si", 0.985, 0.5246, 0.0892], ["Si", 0.9949, 0.4206, 0.3129], ["Si", 0.5732, 0.1099, 0.7059], ["Si", 0.2624, 0.1485, 0.0951], ["Si", 0.3604, 0.396, 0.4364], ["Si", 0.0828, 0.4358, 0.8855], ["O", 0.9917, 0.8148, 0.3706], ["N", 0.2409, 0.2103, 0.7031], ["Si", 0.8761, 0.3395, 0.9896], ["Si", 0.8293, 0.6817, 0.6219], ["Si", 0.6545, 0.8688, 0.7026], ["O", 0.9696, 0.1525, 0.1636], ["O", 0.0561, 0.332, 0.7859], ["Si", 0.5245, 0.6919, 0.7812], ["Si", 0.3501, 0.2501, 0.2409], ["Be", 0.1126, 0.8559, 0.1295], ["N", 0.8067, 0.2205, 0.3076], ["O", 0.3285, 0.0543, 0.0233], ["O", 0.7631, 0.8848, 0.7823], ["Si", 0.1379, 0.3017, 0.6708], ["N", 0.7885, 0.7194, 0.2764], ["Si", 0.2527, 0.9807, 0.5335], ["N", 0.0331, 0.4541, 0.4513], ["Si", 0.5396, 0.349, 0.5239], ["O", 0.2442, 0.7153, 0.1708], ["Be", 0.1743, 0.6541, 0.8464], ["N", 0.3137, 0.2825, 0.1034], ["O", 0.2991, 0.3255, 0.3393], ["N", 0.1637, 0.972, 0.6494], ["Si", 0.2791, 0.8016, 0.2708], ["Si", 0.9736, 0.2126, 0.8097], ["O", 0.4964, 0.8506, 0.0527], ["Si", 0.6707, 0.7227, 0.4916], ["Be", 0.5185, 0.8303, 0.3363], ["N", 0.9735, 0.0401, 0.3595], ["O", 0.5896, 0.7392, 0.8886], ["N", 0.2774, 0.5066, 0.4559], ["O", 0.2606, 0.642, 0.9596], ["Si", 0.9822, 0.32, 0.4818], ["O", 0.6607, 0.385, 0.2527], ["O", 0.0812, 0.6156, 0.0601], ["Si", 0.7479, 0.261, 0.8056], ["Si", 0.1462, 0.8867, 0.7666], ["O", 0.1724, 0.4229, 0.6295], ["O", 0.0462, 0.4639, 0.1986], ["O", 0.5067, 0.0479, 0.1687], ["O", 0.6246, 0.5996, 0.52], ["Si", 0.7874, 0.3443, 0.2352], ["Be", 0.0115, 0.0027, 0.6655], ["O", 0.0507, 0.2596, 0.578], ["O", 0.3602, 0.8951, 0.5519], ["O", 0.3789, 0.4531, 0.9478], ["O", 0.2647, 0.7288, 0.3822], ["O", 0.4504, 0.1317, 0.6751], ["Si", 0.4916, 0.9228, 0.1696], ["O", 0.7864, 0.5578, 0.6532], ["O", 0.6078, 0.8567, 0.2416], ["Si", 0.2785, 0.6464, 0.4855], ["O", 0.1744, 0.7622, 0.7865], ["Si", 0.3467, 0.1897, 0.5991], ["O", 0.7844, 0.1023, 0.4902], ["O", 0.4079, 0.6368, 0.8159], ["Si", 0.8738, 0.0053, 0.4628], ["O", 0.8951, 0.809, 0.9339], ["O", 0.9911, 0.8391, 0.1338], ["O", 0.8757, 0.5848, 0.1257], ["Si", 0.9425, 0.1667, 0.2915], ["N", 0.9708, 0.4457, 0.9697], ["Si", 0.287, 0.398, 0.0333], ["O", 0.6582, 0.7075, 0.0953], ["N", 0.6264, 0.2652, 0.4465], ["Si", 0.177, 0.0863, 0.7415], ["N", 0.4967, 0.4251, 0.4081], ["O", 0.5934, 0.5876, 0.7356], ["Si", 0.6547, 0.533, 0.6323], ["O", 0.4826, 0.2572, 0.2561], ["O", 0.8586, 0.4558, 0.3016], ["N", 0.0403, 0.1142, 0.7485], ["O", 0.2823, 0.1333, 0.2294], ["O", 0.9015, 0.7266, 0.7221], ["N", 0.2973, 0.1057, 0.5076], ["O", 0.1612, 0.8849, 0.2514], ["O", 0.4679, 0.6329, 0.0275], ["O", 0.6251, 0.9956, 0.6664], ["Si", 0.1487, 0.4996, 0.5198], ["Si", 0.5666, 0.3304, 0.3279], ["N", 0.5574, 0.8007, 0.4621], ["Si", 0.8604, 0.7847, 0.3783], ["Si", 0.0699, 0.9251, 0.3535], ["O", 0.1811, 0.3767, 0.9539], ["Be", 0.8294, 0.5931, 0.2378], ["O", 0.8018, 0.903, 0.4101], ["N", 0.4033, 0.3133, 0.5537], ["N", 0.6361, 0.1968, 0.7817], ["Si", 0.2105, 0.6198, 0.0876], ["O", 0.6154, 0.4065, 0.621], ["O", 0.9351, 0.0069, 0.0049], ["O", 0.3834, 0.6846, 0.5605], ["N", 0.8214, 0.697, 0.4831], ["Si", 0.3841, 0.5856, 0.9367], ["Si", 0.9981, 0.1211, 0.0384], ["O", 0.0028, 0.9022, 0.7694], ["N", 0.8336, 0.3389, 0.1128], ["Si", 0.762, 0.2251, 0.4415], ["O", 0.1174, 0.5455, 0.8243], ["O", 0.7829, 0.8835, 0.1101]]}, "structure_after_r2scan": {"lattice_angstrom": [[11.869, 0.138, -0.19], [0.138, 11.849, 0.086], [-0.19, 0.086, 12.362]], "sites_fractional": [["O", 0.1708, 0.8733, 0.0256], ["O", 0.8496, 0.3117, 0.498], ["N", 0.1341, 0.1059, 0.0348], ["O", 0.1665, 0.9266, 0.4474], ["N", 0.5276, 0.7984, 0.6968], ["O", 0.2697, 0.4986, 0.1165], ["O", 0.8473, 0.2451, 0.7411], ["Si", 0.4563, 0.8007, 0.5651], ["N", 0.4093, 0.863, 0.2631], ["O", 0.9357, 0.9692, 0.5732], ["O", 0.1513, 0.6447, 0.539], ["N", 0.0112, 0.2794, 0.3435], ["N", 0.9369, 0.2226, 0.9434], ["N", 0.2134, 0.9917, 0.8444], ["Si", 0.8979, 0.8266, 0.809], ["O", 0.7214, 0.772, 0.6242], ["Si", 0.2095, 0.9919, 0.9803], ["Si", 0.9003, 0.8795, 0.0474], ["Si", 0.5553, 0.7314, 0.022], ["Si", 0.7175, 0.7899, 0.1845], ["O", 0.7596, 0.3632, 0.8946], ["Si", 0.9859, 0.5309, 0.0865], ["Si", 0.9963, 0.4209, 0.3068], ["Si", 0.5712, 0.1079, 0.7128], ["Si", 0.2605, 0.1396, 0.1007], ["Si", 0.3549, 0.397, 0.4317], ["Si", 0.0776, 0.439, 0.8868], ["O", 0.9978, 0.8068, 0.3721], ["N", 0.2401, 0.217, 0.7043], ["Si", 0.8678, 0.3477, 0.9876], ["Si", 0.8384, 0.677, 0.6258], ["Si", 0.6583, 0.8641, 0.7055], ["O", 0.9671, 0.1512, 0.1621], ["O", 0.049, 0.3385, 0.7853], ["Si", 0.53, 0.6853, 0.7857], ["Si", 0.3455, 0.2466, 0.2436], ["Be", 0.1114, 0.8564, 0.1309], ["N", 0.8033, 0.2218, 0.3016], ["O", 0.3264, 0.0405, 0.0343], ["O", 0.7674, 0.877, 0.7876], ["Si", 0.1315, 0.3102, 0.672], ["N", 0.7933, 0.7144, 0.28], ["Si", 0.2491, 0.9847, 0.5364], ["N", 0.0306, 0.4583, 0.4424], ["Si", 0.5394, 0.3518, 0.5202], ["O", 0.2527, 0.716, 0.1698], ["Be", 0.1788, 0.6545, 0.8483], ["N", 0.3112, 0.2751, 0.1066], ["O", 0.292, 0.3265, 0.3357], ["N", 0.1655, 0.9759, 0.653], ["Si", 0.2852, 0.8044, 0.2685], ["Si", 0.9665, 0.2176, 0.8095], ["O", 0.4953, 0.8475, 0.0557], ["Si", 0.6742, 0.7222, 0.4963], ["Be", 0.5233, 0.8383, 0.3386], ["N", 0.9726, 0.0368, 0.3572], ["O", 0.59, 0.7361, 0.8943], ["N", 0.2708, 0.509, 0.4553], ["O", 0.265, 0.6419, 0.9592], ["Si", 0.9831, 0.322, 0.4742], ["O", 0.6529, 0.3923, 0.2498], ["O", 0.0847, 0.6204, 0.0586], ["Si", 0.7382, 0.2657, 0.8113], ["Si", 0.152, 0.8877, 0.7671], ["O", 0.1607, 0.435, 0.6301], ["O", 0.048, 0.4638, 0.1952], ["O", 0.5154, 0.0525, 0.1606], ["O", 0.6256, 0.5992, 0.5285], ["Si", 0.7802, 0.347, 0.2272], ["Be", 0.011, 0.006, 0.6654], ["O", 0.0494, 0.2644, 0.5762], ["O", 0.3629, 0.9006, 0.5555], ["O", 0.3799, 0.4428, 0.9491], ["O", 0.2732, 0.7311, 0.3782], ["O", 0.4481, 0.1292, 0.6704], ["Si", 0.4953, 0.9259, 0.1674], ["O", 0.7967, 0.5502, 0.656], ["O", 0.6125, 0.8574, 0.2431], ["Si", 0.2775, 0.6502, 0.483], ["O", 0.1866, 0.7607, 0.7832], ["Si", 0.3419, 0.1946, 0.5987], ["O", 0.785, 0.1019, 0.4835], ["O", 0.4135, 0.6257, 0.8173], ["Si", 0.876, 0.0024, 0.4601], ["O", 0.9063, 0.802, 0.9366], ["O", 0.9891, 0.8394, 0.1388], ["O", 0.876, 0.5945, 0.1219], ["Si", 0.941, 0.1654, 0.2875], ["N", 0.9665, 0.452, 0.9699], ["Si", 0.2872, 0.3924, 0.0332], ["O", 0.6588, 0.699, 0.1035], ["N", 0.6267, 0.2702, 0.4425], ["Si", 0.1772, 0.0915, 0.7439], ["N", 0.491, 0.4315, 0.406], ["O", 0.606, 0.5812, 0.7427], ["Si", 0.6615, 0.5284, 0.6375], ["O", 0.4797, 0.2566, 0.2613], ["O", 0.8567, 0.4586, 0.2907], ["N", 0.0365, 0.1199, 0.7476], ["O", 0.2795, 0.1265, 0.2335], ["O", 0.9119, 0.7189, 0.7271], ["N", 0.2849, 0.1138, 0.5088], ["O", 0.1621, 0.8874, 0.2516], ["O", 0.4726, 0.624, 0.0282], ["O", 0.6278, 0.9942, 0.6702], ["Si", 0.1425, 0.5077, 0.5164], ["Si", 0.5627, 0.3372, 0.3274], ["N", 0.5587, 0.8042, 0.4643], ["Si", 0.8647, 0.7772, 0.382], ["Si", 0.0716, 0.921, 0.3538], ["O", 0.1781, 0.3728, 0.9542], ["Be", 0.8312, 0.5901, 0.2329], ["O", 0.8034, 0.8989, 0.4096], ["N", 0.4018, 0.3156, 0.5485], ["N", 0.6286, 0.1924, 0.7957], ["Si", 0.2172, 0.6224, 0.0852], ["O", 0.6174, 0.4016, 0.6212], ["O", 0.9268, 0.007, 0.0036], ["O", 0.3837, 0.684, 0.5614], ["N", 0.8271, 0.6926, 0.4886], ["Si", 0.3889, 0.5775, 0.9367], ["Si", 0.9911, 0.1218, 0.0381], ["O", 0.0062, 0.9015, 0.7721], ["N", 0.823, 0.3433, 0.1069], ["Si", 0.7623, 0.2267, 0.4335], ["O", 0.1144, 0.5497, 0.8272], ["O", 0.778, 0.8773, 0.1026]]}, "run_times": ["r²SCAN and HSE06 on the channel's crystal in our DFT code (4 atoms): 11 s on 16 vCPUs (Intel Xeon).", "melt, quench and vibrations of the glass with PET-MAD, 6 runs (127 atoms): 2,268 to 2,309 s each on 4 vCPUs (AMD EPYC).", "r²SCAN relaxation of the glass in our DFT code, 6 runs (127 atoms): 237 to 465 s each on 16 vCPUs (Intel Xeon).", "levels of the glass in our DFT code, once with HSE06 and twice with dielectric-dependent PBE0, 6 runs (127 atoms): 302 to 449 s each on 16 vCPUs (Intel Xeon).", "melt and quench of the insulator on the channel with PET-MAD, 10 runs (306 atoms): 873 to 1,960 s each on 16 vCPUs (AMD EPYC, Intel Xeon).", "r²SCAN relaxation of the stack in our DFT code, 10 runs (396 atoms): 443 to 1,094 s each on 16 vCPUs (Intel Xeon)."]}